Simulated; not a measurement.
{"formula": "Y2ScHf3N6", "space_group": "C2/m", "property": "relaxed structure and formation energy", "method": {"name": "r²SCAN", "program": "dft", "known_error": "On compounds other than oxides and halides in our tests, it missed measured formation enthalpies by 0.06 eV per atom and volumes by 1.6% on average. Its competing phases and elements may have used any of our builds. Put on one zero, their energies agreed within 0.13 meV per atom in nine of ten, but about one magnetic run in fifty ended in another state."}, "notes": ["A learned potential took the relaxation's first steps, and DFT finished it. No distortion of lower symmetry was looked for, except any that an order of spins or orbitals brings, so the crystal may be unstable against one.", "The values with spin–orbit coupling rest on a further run, with no atom moved. All the others leave it out.", "The hull is built from a list of measured and predicted phases of these elements, in the same method. Most of those were relaxed by a learned potential and then loosely by DFT, which in a few left the potential's cell as it was.", "In our tests the cohesive energies of 22 transition metals missed by 0.4 eV per atom on average, and a compound carries its elements' errors in proportion.", "The states at the Fermi level are averaged over about 0.1 eV.", "A label such as Hf1 counts that element's sites, in the structure's order.", "Our list of phases has no other structure of this formula, so none was compared."], "structure": {"cell": {"a": 14.326, "b": 3.263, "c": 6.579, "beta": 103.83}, "sites": [["Y", "4i", 0.3348, 0, 0.6696], ["Sc", "2a", 0, 0, 0], ["Hf", "2c", 0, 0, 0.5], ["Hf", "4i", 0.3356, 0, 0.1656], ["N", "4i", 0.1608, 0, 0.5969], ["N", "4i", 0.1676, 0, 0.0676], ["N", "4i", 0.4948, 0, 0.2519]], "relaxed_in": "r²SCAN", "before_relaxation": {"source": "a calculated one from the Alexandria database", "space_group": "C2/m", "cell": {"a": 14.394, "b": 3.276, "c": 6.602, "beta": 103.91}, "sites": [["Y", "4i", 0.3348, 0, 0.6695], ["Sc", "2a", 0, 0, 0], ["Hf", "2c", 0, 0, 0.5], ["Hf", "4i", 0.3356, 0, 0.1657], ["N", "4i", 0.1604, 0, 0.5977], ["N", "4i", 0.1678, 0, 0.0669], ["N", "4i", 0.4945, 0, 0.2523]]}}, "values": {"formation_energy_eV_per_atom": -2.004, "energy_above_hull_meV_per_atom": 19, "cohesive_energy_eV_per_atom": 7.01, "band_gap_eV": 0.0, "states_at_fermi_level_per_eV_per_atom": 0.22, "unenhanced_sommerfeld_coefficient_mJ_per_K2_per_mol_of_atoms": 0.52, "density_g_per_cm3": 9.37, "volume_Å3_per_atom": 12.44, "magnetic_order": "none", "formation_energy_with_spin_orbit_eV_per_atom": -2.002, "band_gap_with_spin_orbit_eV": 0.0, "states_at_fermi_level_with_spin_orbit_per_eV_per_atom": 0.22, "dimensions_of_bonding": 3, "is_polar": false, "nearest_neighbours_Å": {"Hf–N": 2.21, "Sc–N": 2.34, "Y–N": 2.37}, "neighbours": {"Y": "6 N at 2.37 to 2.42 Å, 2 Sc at 3.24 Å, 6 Hf at 3.26 to 3.33 Å and 4 Y (2 at 3.26 and 2 at 3.31 Å) [YN₆ octahedron, angles 85 to 94°]", "Sc": "6 N at 2.34 Å, 4 Y at 3.24 Å, 6 Hf (4 at 3.26 and 2 at 3.29 Å) and 2 Sc at 3.26 Å [ScN₆ octahedron, angles 86 to 94°]", "Hf1 and Hf2": "6 N at 2.21 to 2.34 Å, 6 Hf at 3.25 to 3.30 Å, 4 Y at 3.26 to 3.33 Å and 2 Sc at 3.26 to 3.29 Å [HfN₆ octahedron, angles 87 to 94°]", "N1": "3 Hf (1 at 2.24 and 2 at 2.25 Å) and 3 Y (2 at 2.41 and 1 at 2.42 Å)", "N2": "3 Hf (2 at 2.23 and 1 at 2.34 Å), 1 Sc at 2.34 Å and 2 Y at 2.38 Å", "N3": "3 Hf (1 at 2.21 and 2 at 2.30 Å), 2 Sc at 2.34 Å and 1 Y at 2.37 Å"}, "lowest_mixture_of_other_formulas": [{"formula": "YHfN2", "space_group": "R-3m", "share_of_atoms": 0.667, "formation_energy_eV_per_atom": -1.979, "structure_is_from": "Alexandria"}, {"formula": "ScHfN2", "space_group": "R-3m", "share_of_atoms": 0.333, "formation_energy_eV_per_atom": -2.111, "structure_is_from": "Alexandria"}], "energy_above_that_mixture_meV_per_atom": 19}, "notes_on_the_results": {"notes": ["Through its 6 N, Y shares edges with 4 Y, 2 Sc and 6 Hf, and corners with 6 Hf. Through its 6 N, Sc shares edges with 4 Y, 2 Sc and 6 Hf, and corners with 6 Hf. Through its 6 N, Hf1 shares edges with 4 Y, 2 Sc and 6 Hf, and corners with 2 Y and 4 Sc. Through its 6 N, Hf2 shares edges with 4 Y, 2 Sc and 6 Hf, and corners with 5 Y and 1 Sc.", "The formation energy is relative to hcp Y (ferromagnetic in r²SCAN, unlike the real metal; the moments lower that metal by about 40 meV per Y atom), hcp Sc (ferromagnetic in r²SCAN, unlike the real metal; the moments lower that metal by about 40 meV per Sc atom), hcp Hf and N₂ molecules.", "No lower state came from starting with parallel spins."]}, "run_times": {"relaxation_and_ground_state": ["The learned potential PET-MAD, first guess at the structure, which DFT may not use (12 atoms): 11 s on 4 vCPUs (AMD EPYC).", "r²SCAN single point, 2 runs (12 atoms): 9 s (80 k-points, spin-polarised) and 16 s (240 k-points, light settings) on 4 vCPUs (AMD EPYC).", "r²SCAN single point, 3 runs (12 atoms): from 8 s (240 k-points, spin-polarised, light settings) to 13 s (600 k-points) on 16 vCPUs (AMD EPYC), summing to 32 s.", "r²SCAN relaxation, 2 runs (12 atoms): 13 s (288 k-points, 5 steps) and 17 s (600 k-points, 4 steps) on 16 vCPUs (AMD EPYC).", "r²SCAN single point with band energies (12 atoms, 288 k-points, bands at 404 k-points): 16 s on 16 vCPUs (AMD EPYC).", "r²SCAN single point with density of states (12 atoms, 135 k-points, 1,080-point k-mesh for the density of states): 12 s on 16 vCPUs (AMD EPYC).", "r²SCAN+SOC single point with density of states (12 atoms, 135 k-points, 1,080-point k-mesh for the density of states): 40 s on 16 vCPUs (AMD EPYC).", "Together these used 37 vCPU-minutes."]}}